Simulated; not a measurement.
{"formula": "YNiGaAl3", "space_group": "Cmcm", "property": "orbital make-up of the electronic states", "method": {"name": "r²SCAN, with Löwdin's projections of the states", "program": "our DFT code", "known_error": "In our tests on 61 crystals, our DFT code and VASP agreed within 0.05 eV on a centre and 1 point on a share nine times in ten, but another choice of orbitals often changes a share by 10 to 60% of itself, and typically moves a centre by 0.1 eV, or by 0.3 for an early metal's d and 0.7 for a metal's p."}, "notes": ["Our DFT code projects the states on free atoms' orbitals, made orthogonal by Löwdin's method, and our own script averages over energy, so counts and shares are approximate.", "A shell's centre is the mean energy of the middle 80% of its filled states, over all its element's atoms, and its marks are the means around their 10% and 90% points. Its count includes its share of the bonds, so a formally empty shell has one too.", "Energies are from the Fermi level, and states are counted down to −12 eV, or −17 for Y 4d, Ga 4s, Ga 4p and Al 3p. A shell may have gaps between its marks, so its centre is a mean and needn't be a level. Weight in a distant band can pull a mark far out, and the centre too.", "Densities of states are of both spins, and are converged to about 5%, except beside narrow peaks and in dips. Those at the Fermi level are averaged over about 0.1 eV, so beside a steep edge they take in its tail.", "The rest of the states lies in shells that aren't named, such as most elements' outer s, or in no orbital, as between the atoms. Most metals' empty p shells aren't projected on, so their neighbours' counts and shares take in part of that weight.", "The d shell of Y is wide enough to take in part of the neighbours' states, so its weight in the filled states and at the Fermi level can be too high."], "values": {"filled_shells": {"Y 4d": {"electrons_per_atom": 2.4, "centre_eV": -2.54, "lower_mark_eV": -6.2, "upper_mark_eV": -0.5}, "Ni 3d": {"electrons_per_atom": 8.9, "centre_eV": -2.52, "lower_mark_eV": -3.7, "upper_mark_eV": -1.4}, "Ga 4s": {"electrons_per_atom": 1.1, "centre_eV": -6.56, "lower_mark_eV": -9.6, "upper_mark_eV": -2.2}, "Ga 4p": {"electrons_per_atom": 2.2, "centre_eV": -3.57, "lower_mark_eV": -7.5, "upper_mark_eV": -0.9}, "Al 3p": {"electrons_per_atom": 2.1, "centre_eV": -3.51, "lower_mark_eV": -7.8, "upper_mark_eV": -0.9}}, "states_at_the_fermi_level_per_eV_per_atom": 0.32, "mean_states_per_eV_per_atom_in_ranges_from_the_fermi_level": {"−1.5 to 0 eV": 0.44, "−0.3 to 0 eV": 0.35, "0 to 0.3 eV": 0.25, "0 to 1.5 eV": 0.32}, "shares_at_the_fermi_level_percent": {"Al 3p": 33, "Y 4d": 26, "Ni 3d": 15, "Ga 4p": 13, "Ga 4s": 3, "the rest": 11}, "states_at_the_fermi_level_per_eV_per_atom_of_its_element": {"Y 4d": 0.49, "Ni 3d": 0.28, "Ga 4s": 0.066, "Ga 4p": 0.24, "Al 3p": 0.21}}, "structure": {"cell": {"a": 4.041, "b": 15.302, "c": 6.587}, "sites": [["Y", "4c", 0, 0.3829, 0.25], ["Ni", "4c", 0, 0.7251, 0.25], ["Ga", "4c", 0, 0.5739, 0.25], ["Al", "4a", 0, 0, 0], ["Al", "8f", 0, 0.1898, 0.0528]], "relaxed_in": "r²SCAN", "starting_structure": "a calculated one from the Open Quantum Materials Database"}, "ground_state": {"method": "r²SCAN", "program": "our DFT code", "energy_above_hull_meV_per_atom": 42, "magnetic_order": "none"}, "notes_on_the_results": {"notes": ["Within 1.5 eV of the Fermi level the density of states, per eV and atom and averaged over about 0.1 eV, is highest (0.79) at the lower end of that range. Within 1.5 eV of the Fermi level it is lowest (0.21) at +0.35 eV."]}, "run_times": {"this_property": ["Our DFT code, r²SCAN single point with density of states (12 atoms, 486 k-points, 2,890-point k-mesh for the density of states): 33 s on 16 vCPUs (AMD EPYC)."]}}